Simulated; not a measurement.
{"formula": "SrIr2InSn", "space_group": "P4/nmm", "property": "Bader charges", "method": {"name": "r²SCAN, with Bader's analysis of the density", "program": "our DFT code", "known_error": "In our tests on over 100 crystals, our DFT code's and VASP's mean charges of an element differed by 0.01 e in the median, and by about 0.3 e at most, in perchlorates, where our DFT code's match a calculation with all the electrons."}, "notes": ["Sites are numbered by element in the order of the structure's list, and are given only where an element's atoms differ by 0.05 e or more.", "A Bader charge is not an oxidation state: in a salt it's usually smaller, and in an alloy it also counts how the atoms share the space.", "Our own script averages the atoms' charges, and gives any maximum of the density on a bond between two like atoms of a non-metal or metalloid to those atoms.", "Electrons between the atoms, as in an electride, count as an atom's unless the density has a maximum there.", "The values leave out spin–orbit coupling."], "values": {"mean_charges_e": {"Sr": 1.44, "Ir": -1.22, "In": 0.5, "Sn": 0.51}, "charges_of_unlike_sites_e": {"Ir1": -0.99, "Ir2": -1.45}, "mean_basin_volumes_Å3": {"Sr": 18.5, "Ir": 26.6, "In": 19.5, "Sn": 19.7}}, "structure": {"origin_choice": 2, "cell": {"a": 4.456, "c": 11.173}, "sites": [["Sr", "2c", 0.25, 0.25, 0.2453], ["Ir", "2a", 0.75, 0.25, 0], ["Ir", "2c", 0.25, 0.25, 0.6392], ["In", "2b", 0.75, 0.25, 0.5], ["Sn", "2c", 0.25, 0.25, 0.8741]], "relaxed_in": "r²SCAN", "starting_structure": "a calculated one from the Open Quantum Materials Database"}, "ground_state": {"method": "r²SCAN", "program": "our DFT code", "energy_above_hull_meV_per_atom": 0, "magnetic_order": "none"}, "run_times": {"this_property": ["Our DFT code, r²SCAN single point with Bader charges (10 atoms, 384 k-points): 26 s on 4 vCPUs (AMD EPYC)."]}}